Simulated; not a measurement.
{"formula": "CuAlTeSe", "space_group": "Cc", "property": "point defect", "of": {"defect": "F on Te's site"}, "method": {"name": "r²SCAN supercell at one k-point, searched from several starting structures in PBEsol, corrected for its size, and set against HSE06's band edges", "program": "VASP 6.6.1, with our DFT code for the band edges and the permittivity, and pydefect 0.10.1 for the correction"}, "notes": ["Charges from +1 to −1 were calculated, in a supercell of 48 atoms whose images lie 10.8 Å apart. There, at one mean-value k-point, away from Γ, VASP relaxed eleven defect structures with PBEsol, and then, with r²SCAN, the best at each charge that the defect held. A relaxation stops, often at its first step in the second functional, once it is predicted to gain under 4 meV more in the first or 8 meV in the second, and that gain is counted. One that runs out of steps may have up to 50 meV left. The size correction (after Kumagai and Oba) uses a static permittivity of 9.6 to 9.9 by axis.", "F₂ is taken as no richer than at 1000 K and 1 bar, and all else is at 0 K.", "Only the nearest neighbours are listed, so longer bonds may be left out.", "The remaining notes are on the crystal's structure and ground state.", "r²SCAN puts Cu's and Ag's filled d levels too high, so such a compound's gap is typically 0.6 to 1.1 eV too narrow, and can close."], "caution": "Some of these results are doubtful; see the notes after them.", "structure": {"cell": {"a": 8.228, "b": 8.225, "c": 7.037, "beta": 124.99}, "sites": [["Cu", "4a", 0, 0.1375, 0], ["Al", "4a", 0.0245, 0.3869, 0.499], ["Te", "4a", 0.1355, 0.1218, 0.7498], ["Se", "4a", 0.1385, 0.3758, 0.2491]], "relaxed_in": "r²SCAN", "starting_structure": "a calculated one from the Open Quantum Materials Database"}, "values": {"host_band_gap_eV": 2.16, "stable_charges": [1, -1], "further_charges_may_be_stable": true, "transition_levels": [{"charges": "+1/-1", "above_valence_band_eV": 1.39, "below_conduction_band_eV": 0.77}], "formation_energy_with_fermi_level_at_valence_band_top_eV": {"+1": 1.4, "-1": 4.19}, "formation_energy_with_fermi_level_in_mid_gap_eV": 2.48, "growth_for_these_energies": {"favours_the_defect": "most", "chemical_potentials_from_elements_at_0_K_eV": {"F": -4.81, "Te": -0.32}, "in_equilibrium_with": ["the phases into which the crystal would decompose, in its place", "elemental Cu", "solid CuAlSe₂ from the Materials Project", "solid CuAlTe₂ from the Materials Project", "solid AlF₃ from the Materials Project", "solid Al₂TeSe₂ (structure by analogy)"]}}, "ground_state": {"method": "r²SCAN", "program": "our DFT code", "energy_above_hull_meV_per_atom": 16, "magnetic_order": "none"}, "notes_on_the_results": {"notes": ["Aligned by the mean electrostatic potential, HSE06's valence-band top lies 0.59 eV below r²SCAN's, and its conduction-band bottom 0.05 eV above r²SCAN's, whose gap is 1.52 eV with the supercell's settings. These values leave out spin–orbit coupling, which narrows the ground state's gap by 0.05 eV. Unless it is said below, a deep level stays put while those edges move, so its depth changes by that edge's shift.", "The level (+1/−1) takes more than one electron at once, but there the charge 0 lies 0.02 eV higher with its electron self-trapped (and its self-interaction taken out), so near that a negative U isn't shown.", "At a charge of +1, it has 2 Al at 1.89 Å, where Te had 2 Cu at 2.57 Å and 2 Al at 2.62 Å (of which 2 Cu are now 3.94 to 4.02 Å away), and lies 1.2 Å off the site. At a charge of −1, it has 1 Al at 1.71 Å and 1 Cu at 2.37 Å, where Te had 2 Cu at 2.57 Å and 2 Al at 2.62 Å (of which 1 Cu is now 3.73 Å away and 1 Al is now 3.24 Å away), and lies 1.3 Å off the site, and one Al atom has moved 0.9 Å towards the defect's site.", "These energies put the crystal 16 meV per atom above its competing phases of other formulas, which is within the functional's error, so it is taken as level with them, which narrows the chemical potentials' range or fixes them.", "The following capture's numbers are only for information, and aren't settled, since one of its two states is never stable. At a charge of 0 the defect can capture a hole from the valence-band top, which frees 1.42 eV. The atoms then move, by 5.9 amu^½ Å in mass-weighted distance, and give 0.69 eV to phonons, so the emission peaks at 0.73 eV. Of that relaxation, 0.03 eV is the correction for the cell's size, mostly for the ions' polarisation beyond it. The motion and its forces are only those within the cell. By the forces that set off that motion, the phonons' mean energy is 26 meV, and so the Huang–Rhys factor is 27. That makes the band 0.31 eV wide at half its height in the cold, and 0.46 eV at 300 K. The two states' parabolas cross 0.19 eV up, which is the classical barrier to capture without light. Any error in HSE06's gap passes into these energies. This capture is at the level (+1/0), 1.42 eV above the valence-band top and 0.74 eV below the conduction-band bottom. That isn't among the levels above, since the state at a charge of 0 misses being stable by 0.02 eV where it comes nearest. In that state the electron traps itself. 29% of its orbital is on one Al, with 22% in all on two Se and 7% on one Cu, up to 4.4 Å away. The Al's bond to F, of 1.90 Å, lengthens by 0.21 Å, its 2 bonds to Se, of 2.39 to 2.47 Å, lengthen by 0.11 Å, and its bond to Te, of 2.59 Å, lengthens by 0.13 Å. The Al moves 0.37 Å relative to those neighbours.", "With the Fermi level at the valence-band top, the formation energy is 2.82 eV at a charge of 0. By these runs that charge is never stable."], "on_the_method": {"known_error": "Twenty donors' levels were 0.15 eV from measured ones on average, but the seven deeper than 0.1 eV were 0.4 off and the worst 1.4; formation energies were 0.5 eV off for Schottky and Frenkel pairs, nearly all in halides, and a like calculation of neutral oxygen vacancies was 0.8 eV off."}}, "run_times": {"this_property": ["Our DFT code, r²SCAN single point (8 atoms, 60 k-points): 10 s on 4 vCPUs (Intel Xeon).", "Our DFT code, HSE06 single point with band energies (8 atoms, 60 k-points, bands at 3 k-points): 89 s on 16 vCPUs (Intel Xeon).", "Our DFT code, r²SCAN single point with band energies (8 atoms, 100 k-points, bands at 4 k-points): 20 s on 4 vCPUs (Intel Xeon).", "Our DFT code, r²SCAN DFPT Γ-point phonons, permittivity and Born charges with their ground state (8 atoms, 75 k-points, 320-point k-mesh for the density and further k-points of its own for the field's response): 83 s on 16 vCPUs (AMD EPYC).", "pydefect, finite-size charge corrections, 16 runs: 2 to 3 s each on 4 vCPUs (Intel Xeon), summing to 34 s.", "Its runs, timed or not, include those on the perfect crystal, and any on an element, but not those behind its hull of competing phases."]}}